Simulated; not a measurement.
{"property": "formation energy and charge levels of a defect in a 2D semiconductor or insulator", "host": "monolayer MoSe₂ (2H)", "formula": "MoSe2", "defect": "an adatom of Pb", "symbol": "Pb_ad", "series": ["Adatoms on monolayer MoSe₂, with what is put in changing", "Monolayers with Pb as an adatom, with the host changing"], "method": "Plane-wave PAW DFT in our DFT code, on a free-standing monolayer that repeats only in its plane, with no symmetry and no vibrations. r²SCAN+rVV10 made 91 rough relaxations in a cell of 48 sites at one k-point, from different sites, remade bonds, random moves and net spins, and from the lowest neutral shapes among 120 relaxations in a learned potential. The search had no starts from the learned potential PET-MAD. In 3,051 other cases its starts gave a neutral form over 0.1 eV (4% of a typical gap) below the other first starts' in 1.0%, and such a form of another defect in 2.4%. That test covered only neutral states. r²SCAN+rVV10 relaxed the lowest few at each charge in the main cell of 108 sites at Γ, and HSE06, which has no dispersion here, relaxed the lowest few of those, and each charge's shape at the next. r²SCAN+rVV10 also tried HSE06's lowest. rev-vdW-DF2 relaxed only r²SCAN+rVV10's lowest, or failing that HSE06's. Each of these three functionals has its own lattice, which is held. Forces were brought under 0.025 eV/Å. The charges from −2 to +2 were tried. The screened hybrid is a single point on HSE06's structure. It is r²SCAN with a share of exact exchange that follows the sheet's calculated screening, from 6% at short range to 100% at long range. Spin–orbit coupling is only in the values that name it, which are single points with any moment along the normal. Each listed charge's lowest state in the main cell was tested by our DFT code's search for lower electronic states. A charged cell is corrected to a lone defect by our own form of the dielectric-slab correction (after Komsa and others, Phys. Rev. X 4, 031044), with r²SCAN+rVV10's static polarisabilities and the far atoms' potentials.", "lab_check_and_known_error": "This kind missed its lab check for levels, sites and ionisation energies, and passed it for the type of doping. The levels were measured by tunnelling in Mo and W dichalcogenides on substrates, while these sheets are free, and are themselves uncertain by 0.1 to 0.35 eV. With spin–orbit shifts added, HSE06's one-electron levels missed 21 measured depths by 0.30 eV on average (14% of the gap, against a mark of 10%), mostly by being shallower, and ordered 87% of clearly different pairs rightly. Its charge transition levels missed 12 by 0.29 eV (15%), the screened hybrid's by 0.27 (14%), and both ordered only 55% rightly. HSE06 had the measured type of doping in 24 of 26 cases, and the site, shape or spin in 10 of 14, some of them measured on thicker crystals, and two hosts' ionisation energies missed by 3% on average. Before doubtful measurements were set aside those were 25 of 29, 10 of 15 and, for three hosts, 6%. No formation energy was checked against a measurement. In r²SCAN+rVV10, and mostly in Mo and W dichalcogenides, a cell about twice as large moved formation energies and levels by 0.02 eV on average (under 1% of the mean energy or gap), though a shallow carrier's can move by 0.2. In that functional VASP repeated 49 formation energies to 0.02 eV on average (0.7% of their mean size), and 99 levels to under 0.01 eV (0.3% of the gap). In 59 cases from across this kind, a search with three times the starts found an HSE06 state that was over 0.1 eV lower (4% of a typical gap) at 10 of 195 charges, by up to 0.85 eV, though at none in a Mo or W dichalcogenide.", "definitions": "A defect counts as named while its guests stay near their sites and no other atom leaves its own by most of a bond. Other defects of the same atoms, such as swaps, weren't searched in full. Charge transition levels are thermodynamic, between the lowest shapes and spins found at each charge, and include the weakly screened energy of charging a sheet in vacuum. Of the band gaps, only the screened hybrid's and G₀W₀'s have that energy too, so a level just beyond another method's edge (a negative depth) can be inside a free sheet's gap. The screened hybrid's depths can be a few tenths of an eV too large, as its gap is mostly wider than G₀W₀'s and lacks spin–orbit coupling. A substrate or a dielectric would narrow the gap, and make donors and acceptors shallower. A carrier spreads over the cell if its mean weight on the outer half of the atoms is over 60% of that on all. A charge that is only such a carrier isn't counted, and a method that doesn't hold a charge has no value for its levels. A defect that is positive at mid-gap acts as a donor, and one that is negative as an acceptor, while a neutral one may still be a deep trap. There two charges are given where a level lies within 0.1 eV, and a neutral defect's spread carrier counts as given up. The screening length is 2π times the in-plane polarisability. One-electron levels are Kohn–Sham eigenvalues above that method's valence band, aligned by the far atoms with no charge correction. They're among the ten bands on either side of the last filled one, less those that spread over the cell. Without spin or spin–orbit coupling each holds two electrons. HSE06's solid reservoirs have r²SCAN+rVV10's cells, which are scaled to its own minimum unless they hold layers, chains or molecules. In a limit that is rich in one of the host's elements, the monolayer sets the other's, and no further compound is considered. A method in which the monolayer is unstable against its elements has no such limits. Heights count from the bent sheet, and nearest atoms are in Å from the defect's middle, with z along the normal. Moments are Hirshfeld's. A small v is a vacancy.", "notes": ["Pb_ad(0) ended with other moments in r²SCAN+rVV10 with spin–orbit coupling than it started with.", "At the charge -1, r²SCAN+rVV10 didn't hold a further electron at the defect.", "In r²SCAN+rVV10 the level to the charge -2 lies well inside the conduction band, and isn't listed.", "In the screened hybrid the charge +2 is stable over less than 0.15 eV, which is within the method's error."], "host_values": {"lattice_constants_Å": {"HSE06": [3.281], "r²SCAN+rVV10": [3.304], "rev-vdW-DF2": [3.304]}, "bonds_in_HSE06_Å": {"Mo–Se": [2.51]}, "band_gap_eV": {"HSE06": 1.98, "screened hybrid": 2.44, "r²SCAN+rVV10": 1.57, "rev-vdW-DF2": 1.49, "r²SCAN+rVV10 with spin–orbit coupling": 1.46, "G₀W₀ from r²SCAN, on HSE06's structure": 2.18}, "valence_band_from_the_vacuum_eV": {"HSE06": -5.72, "screened hybrid": -5.99, "r²SCAN+rVV10": -5.58, "rev-vdW-DF2": -5.53, "r²SCAN+rVV10 with spin–orbit coupling": -5.48}, "static_screening_length_in_r²SCAN+rVV10_Å": 49.5, "carriers_trapped_by_the_perfect_sheet": {"about": "In the same cells and methods, the sheet with no defect was searched for a pair of holes or of electrons that traps itself, from joined atoms and broken bonds, and in HSE06 for a single carrier, from a few distortions. A positive depth means that they are lower trapped than in the band, and a negative one that the state is metastable. No barrier to trapping was calculated, and none of this was checked against a measurement.", "states": [{"carriers": "an electron", "structure_in_HSE06": "No bond is made or broken. The largest moment is 0.53 μB, on Mo.", "transition": "(0/-1)", "below_the_conduction_band_eV": {"HSE06": -0.29, "screened hybrid": -0.07}}]}, "formation_energy_eV_per_formula_unit": {"HSE06": -2.31, "r²SCAN+rVV10": -2.05, "rev-vdW-DF2": -1.85}}, "formation_energy_when_neutral_eV": {"from fcc Pb": {"HSE06": 2.11, "r²SCAN+rVV10": 2.05, "rev-vdW-DF2": 2.06}}, "energy_released_as_the_free_neutral_atom_joins_the_sheet_eV": {"HSE06": 0.68, "r²SCAN+rVV10": 1.05, "rev-vdW-DF2": 1.09}, "charge_with_the_Fermi_level_at_mid_gap": {"HSE06": "+1 or 0", "screened hybrid": "+1 or 0", "r²SCAN+rVV10": "+1 or 0", "rev-vdW-DF2": "0"}, "charges_stable_within_the_gap": {"HSE06": [1, 0], "screened hybrid": [2, 1, 0]}, "charge_transition_levels": [{"transition": "(+2/+1)", "from_the_vacuum_eV": {"HSE06": -5.8, "screened hybrid": -5.86, "r²SCAN+rVV10": -5.83, "rev-vdW-DF2": -5.84, "r²SCAN+rVV10 with spin–orbit coupling": -6.07}, "above_the_valence_band_eV": {"HSE06": -0.08, "screened hybrid": 0.12, "r²SCAN+rVV10": -0.25, "rev-vdW-DF2": -0.31, "r²SCAN+rVV10 with spin–orbit coupling": -0.59}, "below_the_conduction_band_eV": {"HSE06": 2.05, "screened hybrid": 2.31, "r²SCAN+rVV10": 1.82, "rev-vdW-DF2": 1.8, "r²SCAN+rVV10 with spin–orbit coupling": 2.05}}, {"transition": "(+1/0)", "from_the_vacuum_eV": {"HSE06": -4.75, "screened hybrid": -4.83, "r²SCAN+rVV10": -4.83, "rev-vdW-DF2": -4.89, "r²SCAN+rVV10 with spin–orbit coupling": -4.9}, "above_the_valence_band_eV": {"HSE06": 0.97, "screened hybrid": 1.15, "r²SCAN+rVV10": 0.75, "rev-vdW-DF2": 0.65, "r²SCAN+rVV10 with spin–orbit coupling": 0.58}, "below_the_conduction_band_eV": {"HSE06": 1.01, "screened hybrid": 1.28, "r²SCAN+rVV10": 0.82, "rev-vdW-DF2": 0.85, "r²SCAN+rVV10 with spin–orbit coupling": 0.88}}], "agreement_of_the_methods": "HSE06, r²SCAN+rVV10 and rev-vdW-DF2 agree on the sign of the formation energy from the elements, and span 0.06 eV, or 3% of the largest. HSE06, screened hybrid, r²SCAN+rVV10 and rev-vdW-DF2 agree on its charge at mid-gap, though a level lies close to there. From the vacuum, the 4 functionals' (+2/+1) levels span 0.06 eV, or 3% of HSE06's gap. From the vacuum, the 4 functionals' (+1/0) levels span 0.14 eV, or 7% of HSE06's gap.", "states": [{"charge": 2, "method": "HSE06", "net_spin_μB": 0, "structure": "One Pb lies 2.00 Å beyond the sheet's outer plane of atoms, in line with a site of Mo along the normal, with 3 Se at 2.82 Å and 1 Mo at 3.58 Å.", "Bader_charges_e": ["Pb +1.10"], "one_electron_levels_in_the_gap_eV": {"HSE06": ["1.44 (×2): empty, 39% on Pb, 32% on Mo, 29% on Se", "1.64: empty, 55% on Mo, 23% on Pb, 23% on Se"], "r²SCAN+rVV10 with spin–orbit coupling": ["0.51 (×2): empty", "1.25 (×4): empty", "1.45 (×2): empty"]}, "charge_correction_eV": 3.36, "nearest_atoms": ["Pb 0.00 0.00 3.72", "Se 0.00 2.00 1.73", "Se -1.73 -1.00 1.73", "Se 1.73 -1.00 1.73", "Mo 0.00 0.00 0.14"]}, {"charge": 1, "method": "HSE06", "net_spin_μB": 1, "structure": "One Pb lies 2.37 Å beyond the sheet's outer plane of atoms, bridging two atoms, with 2 Se at 2.89 Å.", "largest_moments_μB": ["Pb 0.75"], "Bader_charges_e": ["Pb +0.70"], "one_electron_levels_in_the_gap_eV": {"HSE06": ["0.44: up, filled, 67% on Pb, 18% on Se, 15% on Mo", "1.63: up, empty, 42% on Mo, 30% on Pb, 28% on Se", "1.79: up, empty, 43% on Pb, 30% on Mo, 27% on Se", "1.74: down, empty, 39% on Mo, 31% on Se, 30% on Pb", "1.80: down, empty, 45% on Mo, 28% on Pb, 26% on Se", "1.94: down, empty, 40% on Mo, 30% on Pb, 30% on Se"], "r²SCAN+rVV10 with spin–orbit coupling": ["0.16: filled", "0.78: empty", "1.25: empty", "1.38: empty", "1.46: empty"]}, "charge_correction_eV": 0.9, "nearest_atoms": ["Pb 0.00 0.00 4.04", "Se 1.65 -0.11 1.66", "Se -1.65 -0.11 1.66", "Se 0.00 2.77 1.67", "Se 0.00 -2.96 1.67"]}, {"charge": 0, "method": "HSE06", "net_spin_μB": 2, "structure": "One Pb lies 2.75 Å beyond the sheet's outer plane of atoms, in line with a site of Se along the normal, with 1 Se at 2.77 Å.", "largest_moments_μB": ["Pb 1.42", "Mo 0.13", "Mo 0.13", "Mo 0.13", "Se 0.06"], "Bader_charges_e": ["Pb +0.24"], "one_electron_levels_in_the_gap_eV": {"HSE06": ["1.07 (×2): up, filled, 69% on Pb, 17% on Se, 14% on Mo"], "r²SCAN+rVV10 with spin–orbit coupling": ["0.91 (×2): filled"]}, "nearest_atoms": ["Pb 0.00 0.00 4.39", "Se 0.00 0.00 1.62", "Se 3.28 0.00 1.65", "Se 1.63 -2.84 1.65", "Se 1.64 2.84 1.65", "Se -1.64 -2.84 1.65", "Se -1.65 2.84 1.65", "Se -3.29 0.00 1.65"]}], "lowest_neutral_shapes_of_the_search": [{"method": "r²SCAN+rVV10, roughly, in the small cell", "above_the_lowest_eV": 0.0, "net_spin_μB": 2, "structure": "One Pb lies 2.72 Å beyond the sheet's outer plane of atoms, in line with a site of Se along the normal, with 1 Se at 2.75 Å."}, {"method": "r²SCAN+rVV10, roughly, in the small cell", "above_the_lowest_eV": 0.27, "net_spin_μB": 0, "structure": "One Pb lies 2.28 Å beyond the sheet's outer plane of atoms, bridging two atoms, with 2 Se at 2.80 and 2.82 Å."}], "run_times": ["r²SCAN+rVV10 single point in our DFT code (48 atoms): 16 s on 4 vCPUs (AMD EPYC).", "r²SCAN+rVV10 rough relaxations of the search, up to eight in turn, in our DFT code, 19 runs (49 atoms): 95 to 3,486 s each on 4 vCPUs (AMD EPYC 9755).", "relaxations with a learned potential, and not DFT (49 atoms): 2 s on one shared H100.", "r²SCAN+rVV10 single point in our DFT code, 5 runs (108 to 109 atoms): 37 to 166 s each on 16 vCPUs (AMD EPYC, AMD EPYC 9755).", "r²SCAN+rVV10 relaxation in our DFT code, 11 runs (109 atoms): 129 to 778 s each on 16 vCPUs (AMD EPYC 9755).", "HSE06 single point in our DFT code (108 atoms): 18 s on one H200.", "HSE06 relaxation in our DFT code, 7 runs (109 atoms): 12 to 46 s each on one H100.", "HSE06 search for a lower electronic state in our DFT code, 3 runs (109 atoms): 39 to 53 s each on one H100.", "r²SCAN+rVV10 search for a lower electronic state in our DFT code, 4 runs (109 atoms): 386 to 1,947 s each on 16 vCPUs (AMD EPYC 9755).", "screened hybrid single point in our DFT code (108 atoms): 23 s on one H200.", "screened hybrid single point with a search for a lower electronic state in our DFT code, 3 runs (109 atoms): 42 to 105 s each on one H100.", "rev-vdW-DF2 single point in our DFT code (108 atoms): 30 s on 16 vCPUs (AMD EPYC).", "rev-vdW-DF2 relaxation with a search for a lower electronic state in our DFT code, 3 runs (109 atoms): 108 to 400 s each on 16 vCPUs (AMD EPYC 9755).", "r²SCAN+rVV10 spin–orbit single point in our DFT code (108 atoms): 14 s on one H200.", "r²SCAN+rVV10 spin–orbit single point with a search for a lower electronic state in our DFT code, 3 runs (109 atoms): 21 to 79 s each on one H100."]}